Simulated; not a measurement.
{"formula": "La3MgRh8", "space_group": "R3m", "property": "electric field gradients and quadrupole couplings", "method": {"name": "r²SCAN", "program": "dft", "known_error": "In our tests on 74 crystals, 83 quadrupole couplings of various elements lay typically 10% from the measured ones, and within 25% four times in five, though small ones can be far off."}, "notes": ["The gradients are for atoms at rest. Vzz is the tensor's principal value of largest size. A coupling is the size of eQVzz/h, for the isotope's tabulated quadrupole moment Q (Stone, IAEA, INDC(NDS)-0833, 2021). A site's number counts its element's sites in the structure's order."], "caution": "Some of these results are doubtful; see the notes after them.", "values": {"sites": {"La1": {"Vzz_1e21_V_per_m2": 8.37, "asymmetry": 0.0, "Vzz_axis": "along c (towards a neighbouring La)", "isotope": "139La", "quadrupole_coupling_size_MHz": 41.7, "highest_NQR_line_MHz": 8.93}, "La2": {"Vzz_1e21_V_per_m2": 0.32, "asymmetry": 0.0, "Vzz_axis": "along c (towards a neighbouring La)", "isotope": "139La", "quadrupole_coupling_size_MHz": 1.61, "highest_NQR_line_MHz": 0.345}, "La3": {"Vzz_1e21_V_per_m2": -6.96, "asymmetry": 0.0, "Vzz_axis": "along c (towards a neighbouring Mg)", "isotope": "139La", "quadrupole_coupling_size_MHz": 34.7, "highest_NQR_line_MHz": 7.43}, "Mg": {"Vzz_1e21_V_per_m2": -0.2, "asymmetry": 0.0, "isotope": "25Mg", "quadrupole_coupling_size_MHz": 0.986, "highest_NQR_line_MHz": 0.296}, "Rh1": {"Vzz_1e21_V_per_m2": -4.17, "asymmetry": 0.0}, "Rh2": {"Vzz_1e21_V_per_m2": -7.92, "asymmetry": 0.0}, "Rh3": {"Vzz_1e21_V_per_m2": -6.85, "asymmetry": 0.37}, "Rh4": {"Vzz_1e21_V_per_m2": -5.84, "asymmetry": 0.45}}}, "structure": {"cell": {"a": 5.356, "c": 26.286}, "sites": [["La", "3a", 0, 0, 0], ["La", "3a", 0, 0, 0.127], ["La", "3a", 0, 0, 0.5066], ["Mg", "3a", 0, 0, 0.6301], ["Rh", "3a", 0, 0, 0.3152], ["Rh", "3a", 0, 0, 0.8153], ["Rh", "9b", 0.1673, 0.8327, 0.3969], ["Rh", "9b", 0.1669, 0.8331, 0.9006]], "relaxed_in": "r²SCAN", "starting_structure": "a calculated one from the Alexandria database"}, "ground_state": {"method": "r²SCAN", "program": "dft", "energy_above_hull_meV_per_atom": 32, "magnetic_order": "none"}, "notes_on_the_results": {"notes": ["At Mg, Rh1, Rh2, Rh3 and Rh4, a coarser mesh of k-points may change the gradient by up to a quarter, or by 0.04 × 10²¹ V/m² where it is small."]}, "run_times": {"this_property": ["r²SCAN single point with electric field gradients (12 atoms, 864 k-points): 29 s on 16 vCPUs (Intel Xeon).", "r²SCAN single point with electric field gradients (12 atoms, 500 k-points): 34 s on 4 vCPUs (AMD EPYC).", "Together these used 10 vCPU-minutes."]}}